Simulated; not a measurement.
{"formula": "Al2SbAs", "space_group": "P-4m2", "property": "core-level shift in X-ray photoemission", "of": {"line": "As 3d", "reference": "arsenic, in space group 166"}, "method": {"name": "r²SCAN without spin–orbit coupling, with a core electron taken out of one atom in a supercell of 32 atoms, and the valence electrons relaxed (ΔSCF). Our own script subtracts the reference crystal's result", "program": "VASP 6.6.1, with our DFT code and pydefect 0.10.1 for a charged supercell's images", "known_error": "In our tests on 31 lines of mostly covalent crystals with a gap and no oxygen or halogen, it missed the measured shifts by 0.3 eV on average, usually too high, and by about 0.9 in diamond, AlN and ZnS, while in ionic oxides most shifts were about 1 eV too high."}, "notes": ["The hole leaves the supercell charged. The screening part includes a correction of +0.24 eV for its periodic images, with the electrons' permittivity of 9.3 to 9.5 that our DFT code gives in r²SCAN.", "Counted from the valence band's top, as the known error's measurements of such crystals are too, a shift tells as much of that top as of the atom's charge. Counted from the Fermi level, as most spectra are, the line would lie higher by up to that top's real distance from the conduction band. The top is r²SCAN's, whose error differs between kinds of state, so a small shift between two crystals with unlike tops may be the functional's.", "If the valence band's top is mainly of the p states of Sb, spin–orbit coupling would raise it, and the shift with it, by tenths of an eV.", "A positive shift is a higher binding energy than the reference's. The initial-state part is from the level's depth in the ground state, and the screening part is positive where the hole is screened less well than in the reference. Satellites, vibrations and surfaces are left out.", "The level's depth is from the crystal's own cell, and the screening part from two runs of the supercell with the same settings, with the hole and without. There the hole's atom is a species of its own, and the others may have softer PAW files.", "The reference was calculated at its measured structure.", "The remaining notes are on the crystal's structure and ground state.", "Without spin–orbit coupling, a narrow gap in r²SCAN+rVV10 of a compound of Sb, Te, Hg or Tl can be too wide as well as too narrow.", "With spin–orbit coupling a gap in r²SCAN+rVV10 is usually too narrow, so it needn't be nearer the real one than the gap without."], "caution": "Some of these results are doubtful; see the notes after them.", "values": {"binding_energy_from_the_valence_band_top_eV": 40.36, "binding_energy_shift_eV": -1.34, "initial_state_part_eV": -1.8, "screening_part_eV": 0.46, "counted_from": "the valence band's top", "reference_counted_from": "the Fermi level"}, "structure": {"cell": {"a": 4.177, "c": 5.92}, "sites": [["Al", "2g", 0, 0.5, 0.2692], ["Sb", "1a", 0, 0, 0], ["As", "1c", 0.5, 0.5, 0.5]], "relaxed_in": "r²SCAN+rVV10", "starting_structure": "an ordered model of a disordered alloy, made by putting other elements into a structure from the Materials Project or the Crystallography Open Database and relaxing it with the learned potential PET-OMat"}, "ground_state": {"method": "r²SCAN+rVV10", "program": "our DFT code", "energy_above_hull_meV_per_atom": 37, "magnetic_order": "none"}, "notes_on_the_results": {"notes": ["In the supercell of the reference, arsenic, the hole raises the Fermi level by 0.2 eV, so these energies may all be too low by up to that much."]}, "run_times": {"this_property": ["Our DFT code, r²SCAN DFPT permittivity and Born charges with their ground state (4 atoms, 294 k-points, 2,025-point k-mesh for the density and further k-points of its own for the field's response): 77 s on 4 vCPUs (AMD EPYC).", "pydefect, image-charge correction: 3 s on 4 vCPUs (AMD EPYC).", "Its runs, timed or not, include those on its reference."]}}